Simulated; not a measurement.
{"material": "amorphous Ta₁₆Zr₁₅La₅Te₆₄ oxide", "nominal_atomic_percent": {"La": 1.64, "O": 67.27, "Ta": 5.24, "Te": 20.95, "Zr": 4.91}, "how_its_cells_were_made": "The learned potential PET-MAD-S 1.6 cooled 6 melts of about 100 atoms (starting temperature 2800 to 3300 K) at 62 to 73 K/ps, with its pressure corrected to DFT's, to 45% of their starting temperature, and then to 300 K in a few ps. VASP, in r²SCAN+rVV10 without spin, then relaxed each glass's atoms and volume at 0 K. Springs kept the hot anions from pairing. So fast a quench leaves more disorder than a real glass has, and the composition may really crystallise or unmix.", "cell": "Number 4 of 6. One cell's values scatter about the glass's.", "atoms_in_the_cell": {"La": 3, "O": 69, "Ta": 5, "Te": 21, "Zr": 5}, "structure": {"method": "A learned potential's quench, last relaxed in r²SCAN+rVV10 by our DFT code.", "cubic_cell_side_angstrom": 11.68, "positions_angstrom": {"La": [[6.7, 3.68, 9.27], [8.2, 7.1, 0.09], [7.01, 11.32, 8.85]], "O": [[6.53, 2.83, 2.77], [9.02, 10.01, 8.34], [2.94, 9.8, 6.95], [7.45, 10.49, 1.86], [3.28, 10.92, 11.29], [2.53, 3.36, 4.23], [10.18, 3.35, 7.74], [6.39, 8.38, 0.83], [4.21, 4.48, 2.28], [10.33, 10.42, 2.58], [4.85, 7.46, 7.91], [2.87, 8.01, 1.51], [8.7, 11.54, 10.87], [0.17, 6.52, 9.84], [6.94, 9.85, 4.33], [1.56, 0.99, 0.35], [3.74, 6.07, 4.45], [0.85, 9.85, 0.34], [1.92, 7.31, 7.51], [0.14, 8.0, 2.16], [2.79, 1.57, 9.88], [1.16, 8.59, 5.01], [7.87, 4.86, 7.57], [8.14, 7.76, 2.89], [8.32, 1.12, 1.7], [7.49, 5.36, 4.27], [1.01, 11.63, 7.91], [10.46, 8.03, 4.49], [9.97, 5.8, 5.89], [8.7, 0.42, 5.65], [1.73, 3.18, 1.77], [5.92, 2.42, 7.31], [11.27, 10.83, 4.99], [6.69, 8.77, 9.9], [9.03, 7.48, 9.52], [5.3, 1.41, 4.77], [6.55, 6.16, 9.9], [3.42, 7.2, 10.11], [10.76, 8.1, 7.4], [0.33, 5.32, 7.3], [11.6, 2.95, 0.19], [7.11, 3.27, 11.56], [9.37, 9.16, 0.28], [5.37, 0.81, 1.49], [1.92, 9.28, 9.61], [9.69, 5.22, 0.51], [4.68, 9.84, 2.62], [10.89, 1.1, 9.45], [10.03, 5.67, 3.12], [6.79, 5.35, 1.64], [7.93, 7.71, 5.69], [10.64, 3.16, 2.51], [3.78, 2.67, 0.42], [8.17, 1.73, 9.12], [5.93, 10.99, 11.06], [5.24, 4.15, 5.17], [11.34, 1.64, 6.03], [3.92, 0.41, 7.61], [6.71, 9.88, 7.01], [2.11, 2.1, 7.12], [0.99, 3.54, 9.31], [1.77, 10.05, 3.01], [1.11, 5.74, 4.76], [4.38, 4.41, 9.78], [5.32, 1.55, 9.62], [4.51, 9.79, 9.17], [5.46, 7.42, 3.3], [2.33, 5.07, 11.41], [10.61, 0.52, 0.57]], "Ta": [[9.19, 10.81, 1.07], [3.22, 8.56, 8.33], [8.86, 6.58, 4.36], [11.63, 9.37, 3.72], [6.55, 8.83, 2.7]], "Te": [[10.28, 0.79, 4.76], [6.41, 2.68, 5.5], [2.31, 11.64, 6.58], [6.69, 7.41, 8.47], [2.67, 4.86, 5.36], [0.16, 1.63, 1.63], [11.06, 4.86, 1.75], [1.16, 7.99, 0.6], [4.1, 5.71, 11.09], [5.09, 9.31, 10.98], [9.43, 1.6, 10.56], [7.78, 3.72, 1.55], [3.23, 8.85, 3.29], [10.26, 8.83, 9.06], [8.12, 9.63, 5.83], [1.43, 5.64, 8.84], [3.45, 2.8, 2.51], [9.72, 5.18, 7.75], [6.75, 0.75, 2.74], [3.79, 2.2, 8.29], [1.53, 10.97, 10.56]], "Zr": [[5.53, 5.42, 3.53], [0.19, 7.11, 6.0], [1.88, 3.04, 11.18], [0.13, 2.11, 7.97], [4.49, 0.92, 11.34]]}}, "density": {"method": "The volume that VASP's r²SCAN+rVV10 gave after the learned potential's quench.", "known_error": "It was 4% from the measured density (root mean square) in 45 oxide glasses and dense films.", "g_per_cm3": 5.8}, "thermal_conductivity": {"method": "Calculated by the harmonic theory of Allen and Feldman, in r²SCAN+rVV10 without spin, by our plane-wave PAW DFT code. That relaxed the cell's atoms again at its volume, to 0.003 eV/Å, and found its force constants by perturbation theory, at 500 eV and Γ. They were interpolated to 4×4×4 wavevectors, with the long-ranged forces of the Born charges. A mode's diffusivity sums its couplings to the others by the heat flux, and we gave that sum's delta function a Gaussian's standard deviation of 0.93 meV, which is four spacings of the lower half of the modes. The modes have Bose–Einstein statistics, and the structure is frozen at every temperature. Anharmonicity, the long free paths of sound waves, any electrons' heat and a film's interfaces are left out.", "known_error": "It usually reads low, and it failed its check on films. For about 55 bulk oxide glasses at room temperature, it gave a median 0.8 of the measured value, and 0.65 to 1.1 for eight in ten. About a quarter of those were measured as diffusivities, which we multiplied by our own heat capacities. For 19 oxide and nitride films the median was 0.8 too, but that range was 0.5 to 1.6, and it predicted the changes between one laboratory's films no better than assuming none. In–Zn and In–Ga–Zn oxides read 0.45 to 0.75, and no oxide of Hf or Zr could be checked. Other temperatures are nearly unchecked, and the cold values can be much lower still, as Si₃N₄'s was at 100 K.", "at_300_k_w_per_m_k": 0.549, "along_x_y_and_z_at_300_k_w_per_m_k": [0.559, 0.607, 0.48], "by_temperature_w_per_m_k": {"100 K": 0.302, "150 K": 0.397, "200 K": 0.464, "250 K": 0.513, "300 K": 0.549, "400 K": 0.594, "500 K": 0.619, "600 K": 0.635}}, "dielectric_response": {"method": "Perturbation theory in r²SCAN+rVV10 by our DFT code, on a shifted 2×2×2 mesh, with the ions' part from the harmonic modes at Γ. One soft mode can dominate that part in a cell.", "known_error": "These weren't themselves checked against measurements. In 356 oxide cells both constants were a median 2% above those of a method in VASP, whose static constant erred by about 25% against measured oxides. That one was 1.6 to 1.8 times too high for five of nine films with much La or Zr, and only 0.4 to 0.6 of the four highest measured constants, those of Nb₂O₅, SrTa₂O₆, LaLuO₃ and a bismuth borate.", "electronic_dielectric_constant": 4.35, "static_dielectric_constant": 23.7, "mean_born_charges_e": {"La": 4.49, "O": -2.31, "Ta": 6.73, "Te": 4.07, "Zr": 5.32}}, "run_times": ["r²SCAN+rVV10 relaxation, perturbation theory with a field and Allen–Feldman sums in our DFT code (103 atoms): 796 s on 16 vCPUs (AMD EPYC)."]}